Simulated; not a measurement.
{"formula": "MgPt2Al2", "space_group": "Pmmn", "property": "orbital make-up of the electronic states", "method": {"name": "r²SCAN, with Löwdin's projections of the states", "program": "our DFT code", "known_error": "In our tests on 61 crystals, our DFT code and VASP agreed within 0.05 eV on a centre and 1 point on a share nine times in ten, but another choice of orbitals often changes a share by 10 to 60% of itself, and typically moves a centre by 0.1 eV, or by 0.3 for an early metal's d and 0.7 for a metal's p."}, "notes": ["Our DFT code projects the states on free atoms' orbitals, made orthogonal by Löwdin's method, and our own script averages over energy, so counts and shares are approximate.", "A shell's centre is the mean energy of the middle 80% of its filled states, over all its element's atoms, and its marks are the means around their 10% and 90% points. Its count includes its share of the bonds, so a formally empty shell has one too.", "Energies are from the Fermi level, and states are counted down to −12 eV, or −17 for Al 3p. A shell may have gaps between its marks, so its centre is a mean and needn't be a level. Weight in a distant band can pull a mark far out, and the centre too.", "Densities of states are of both spins, and are converged to about 5%, except beside narrow peaks and in dips. Those at the Fermi level are averaged over about 0.1 eV, so beside a steep edge they take in its tail.", "The rest of the states lies in shells that aren't named, such as most elements' outer s, or in no orbital, as between the atoms. Most metals' empty p shells aren't projected on, so their neighbours' counts and shares take in part of that weight.", "These states are calculated without spin–orbit coupling, which would split Pt 5d."], "structure": {"origin_choice": 2, "cell": {"a": 4.146, "b": 4.282, "c": 9.335}, "sites": [["Mg", "2a", 0.25, 0.25, 0.1847], ["Pt", "2b", 0.25, 0.75, 0.0031], ["Pt", "2b", 0.25, 0.75, 0.3462], ["Al", "2a", 0.25, 0.25, 0.5011], ["Al", "2a", 0.25, 0.25, 0.8271]], "relaxed_in": "r²SCAN", "starting_structure": "a calculated one from the Alexandria database"}, "values": {"filled_shells": {"Pt 5d": {"electrons_per_atom": 9.2, "centre_eV": -4.11, "lower_mark_eV": -5.8, "upper_mark_eV": -2.5}, "Al 3p": {"electrons_per_atom": 2.3, "centre_eV": -3.85, "lower_mark_eV": -7.5, "upper_mark_eV": -0.6}}, "states_at_the_fermi_level_per_eV_per_atom": 0.41, "mean_states_per_eV_per_atom_in_ranges_from_the_fermi_level": {"−1.5 to 0 eV": 0.32, "−0.3 to 0 eV": 0.34, "0 to 0.3 eV": 0.41, "0 to 1.5 eV": 0.3}, "shares_at_the_fermi_level_percent": {"Al 3p": 45, "Pt 5d": 30, "the rest": 25}, "states_at_the_fermi_level_per_eV_per_atom_of_its_element": {"Pt 5d": 0.31, "Al 3p": 0.47}}, "ground_state": {"method": "r²SCAN", "program": "our DFT code", "energy_above_hull_meV_per_atom": 80, "magnetic_order": "none"}, "notes_on_the_results": {"notes": ["Within 1.5 eV of the Fermi level the density of states, per eV and atom and averaged over about 0.1 eV, is highest (0.42) at +0.05 eV. Within 1.5 eV of the Fermi level it is lowest (0.21) at the upper end of that range."]}, "run_times": {"this_property": ["Our DFT code, r²SCAN single point with density of states (10 atoms, 288 k-points, 1,680-point k-mesh for the density of states): 18 s on 16 vCPUs (AMD EPYC)."]}}